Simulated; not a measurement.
{"formula": "Y3ScP4", "space_group": "Cmmm", "property": "relaxed structure and formation energy", "method": {"name": "r²SCAN", "program": "dft", "known_error": "On compounds other than oxides and halides in our tests, it missed measured formation enthalpies by 0.06 eV per atom and volumes by 1.6% on average. Its competing phases and elements may have used any of our builds. Put on one zero, their energies agreed within 0.13 meV per atom in nine of ten, but about one magnetic run in fifty ended in another state."}, "notes": ["A learned potential took the relaxation's first steps, and DFT finished it. No distortion of lower symmetry was looked for, except any that an order of spins or orbitals brings, so the crystal may be unstable against one.", "The hull is built from a list of measured and predicted phases of these elements, in the same method. Most of those were relaxed by a learned potential and then loosely by DFT, which in a few left the potential's cell as it was.", "In our tests the cohesive energies of 22 transition metals missed by 0.4 eV per atom on average, and a compound carries its elements' errors in proportion.", "The states at the Fermi level are averaged over about 0.1 eV.", "A label such as Y1 counts that element's sites, in the structure's order.", "Our list of phases has no other structure of this formula, so none was compared."], "values": {"formation_energy_eV_per_atom": -1.803, "energy_above_hull_meV_per_atom": 24, "cohesive_energy_eV_per_atom": 5.54, "band_gap_eV": 0.0, "states_at_fermi_level_per_eV_per_atom": 0.08, "unenhanced_sommerfeld_coefficient_mJ_per_K2_per_mol_of_atoms": 0.19, "density_g_per_cm3": 4.12, "volume_Å3_per_atom": 21.92, "magnetic_order": "none", "dimensions_of_bonding": 3, "is_polar": false, "nearest_neighbours_Å": {"Sc–P": 2.74, "Y–P": 2.8}, "neighbours": {"Y1": "6 P at 2.85 Å [YP₆ octahedron]", "Y2": "6 P at 2.80 Å [YP₆ octahedron]", "Sc": "6 P at 2.74 Å [ScP₆ octahedron]", "P1": "2 Sc at 2.74 Å and 4 Y (2 at 2.80 and 2 at 2.85 Å)", "P2": "1 Sc at 2.74 Å and 5 Y (4 at 2.80 and 1 at 2.85 Å)"}, "shortest_distances_of_other_pairs_Å": {"Y–Y": 3.96, "Y–Sc": 3.96, "Sc–Sc": 3.96}, "lowest_mixture_of_other_formulas": [{"formula": "YP", "space_group": "Fm-3m", "share_of_atoms": 0.75, "formation_energy_eV_per_atom": -1.872, "structure_is_from": "the Materials Project"}, {"formula": "ScP", "space_group": "Fm-3m", "share_of_atoms": 0.25, "formation_energy_eV_per_atom": -1.693, "structure_is_from": "the Materials Project"}], "energy_above_that_mixture_meV_per_atom": 24}, "structure": {"cell": {"a": 7.912, "b": 11.195, "c": 3.96}, "sites": [["Y", "2a", 0, 0, 0], ["Y", "4f", 0.25, 0.25, 0.5], ["Sc", "2b", 0.5, 0, 0], ["P", "4h", 0.2598, 0, 0.5], ["P", "4i", 0, 0.2549, 0]], "relaxed_in": "r²SCAN", "before_relaxation": {"source": "a calculated one from the Alexandria database", "space_group": "Cmmm", "cell": {"a": 7.903, "b": 11.179, "c": 3.957}, "sites": [["Y", "2a", 0, 0, 0], ["Y", "4f", 0.25, 0.25, 0.5], ["Sc", "2b", 0.5, 0, 0], ["P", "4h", 0.2601, 0, 0.5], ["P", "4i", 0, 0.2552, 0]]}}, "notes_on_the_results": {"notes": ["Through its 6 P, Y1 shares edges with 10 Y and 2 Sc, and corners with 6 Sc. Through its 6 P, Y2 shares edges with 8 Y and 4 Sc, and corners with 6 Y (Y–P–Y 177 to 178°). Through its 6 P, Sc shares edges with 10 Y and 2 Sc, and corners with 6 Y.", "The formation energy is relative to hcp Y (ferromagnetic in r²SCAN, unlike the real metal; the moments lower that metal by about 40 meV per Y atom), hcp Sc (ferromagnetic in r²SCAN, unlike the real metal; the moments lower that metal by about 40 meV per Sc atom) and black P (measured enthalpies usually start from red P or else from white P, which lies higher).", "No lower state came from starting with parallel spins.", "It has no gap, as the valence and conduction bands overlap, by at least 0.67 eV."]}, "run_times": {"relaxation_and_ground_state": ["The learned potential PET-MAD, first guess at the structure, which DFT may not use (8 atoms): 18 s on 4 vCPUs (AMD EPYC).", "r²SCAN single point, 5 runs (8 atoms): from 6 s (225 k-points, light settings) to 15 s (540 k-points) on 4 vCPUs (AMD EPYC), summing to 50 s.", "r²SCAN relaxation (8 atoms, 240 k-points, 4 steps): 8 s on 16 vCPUs (AMD EPYC).", "r²SCAN single point with band energies, 2 runs (8 atoms, 250 k-points): 7 s (bands at 198 k-points) and 13 s (bands at 708 k-points) on 16 vCPUs (AMD EPYC).", "r²SCAN single point with band energies (8 atoms, 250 k-points, bands at 8 k-points): 8 s on 4 vCPUs (AMD EPYC).", "Together these used 13 vCPU-minutes."]}}